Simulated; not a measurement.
{"formula": "Ra4Cu2Sc2O9", "space_group": "Fmmm", "property": "refractive index and optical absorption", "method": {"name": "r²SCAN by independent particles, moved to HSE06's gap, without excitons, local fields, phonons or spin–orbit coupling", "program": "dft", "known_error": "We have no test on magnets, and in our tests on 54 other crystals with direct gaps over 1.2 eV, it missed the refractive index measured below the gap by 3% on average."}, "notes": ["The onsets share the error of HSE06's gap. We have no test on such magnets, and in our tests on 44 magnetic insulators of 3d metals HSE06 missed the measured gap by 0.7 eV on average.", "The remaining notes are on the crystal's structure and ground state.", "Nearly all the compounds of Ra from which the hull is built are copies of like elements' compounds, so a missing competing phase is likelier than usual.", "r²SCAN can choose the wrong magnetic order, or give one to a crystal that really has none."], "caution": "Some of these results are doubtful; see the notes after them.", "structure": {"cell": {"a": 8.414, "b": 8.449, "c": 15.95}, "sites": [["Ra", "16n", 0.2472, 0, 0.1299], ["Cu", "8h", 0, 0.2247, 0], ["Sc", "8c", 0, 0.25, 0.25], ["O", "4a", 0, 0, 0], ["O", "8f", 0.25, 0.25, 0.25], ["O", "8i", 0, 0, 0.2459], ["O", "16m", 0, 0.2363, 0.3885]], "relaxed_in": "r²SCAN", "starting_structure": "a guess, made by putting other elements into another crystal's structure, with its cell estimated from like compounds, by learned potentials and a fit to DFT's volumes"}, "values": {"refractive_index_at_long_wavelengths": 2.23, "electronic_permittivity": 4.97, "refractive_index_at_589_nm": 2.54, "refractive_index_at_589_nm_by_polarisation": {"along a": 2.0, "along b": 3.07, "along c": 2.44}, "birefringence_at_long_wavelengths": 0.549, "birefringence_at_589_nm": 1.066, "abbe_number": null, "onset_of_direct_absorption_at_1_per_μm_eV": 2.41, "onset_above_band_gap_eV": 0.1, "onset_of_direct_absorption_at_10_per_μm_eV": 2.56, "direct_absorption_at_589_nm_per_μm": 0, "efficiency_of_an_ideal_solar_cell_0.5_μm_thick_by_direct_absorption_percent": 13.9}, "ground_state": {"method": "r²SCAN", "program": "dft", "energy_above_hull_meV_per_atom": 0, "magnetic_order": "antiferromagnetic"}, "notes_on_the_results": {"notes": ["Every transition is moved up by 1.49 eV, which makes the least direct gap 2.36 eV, as in HSE06. The band gap in HSE06 is 2.31 eV, and without phonons nothing is absorbed between the two.", "The transition across r²SCAN's least direct gap is forbidden or nearly so: its Kane energy 2|p|²/m is under 0.01 eV. No transition at that point up to 3.0 eV higher has a mean Kane energy of 1 eV.", "Some polarisation reaches 1 per μm at 2.38 eV, and at 3.21 eV all of them do, a spread of 0.82 eV. By axis, it is first reached at 3.21 eV along a, 2.46 eV along b and 2.38 eV along c.", "Up to 9 eV, the mean ε₂, smoothed by 0.1 eV, has peaks of 12 at 2.9 eV, 2.0 at 4.9 eV and 3.4 at 8.0 eV.", "The mean index rises by 0.7402 from 656 to 486 nm, for an Abbe number of 2.1, which doesn't count, since the crystal absorbs at or near those wavelengths.", "Sunlight (AM1.5G) offers 8.8 mA/cm² above the band gap of 2.31 eV, of which a film 500 nm thick on a mirror, with no reflection at its front, absorbs 7.5. With only the radiative loss of a perfect absorber with that gap, a film's efficiency would be 13.9%. That is as uncertain as the absorption near the edge.", "The shift exceeds the gap that it corrects, so the strength of the absorption near the edge is uncertain. Where that absorption is strong, the index is uncertain too, even at long wavelengths. In a magnet one shift for all transitions is crude, and those within an ion's own shell, which colour many such crystals, are missing.", "The remaining notes are on the crystal's structure and ground state.", "Where a spin is spread over several atoms, as here, the gap in r²SCAN was typically about half of HSE06's in our tests."]}, "run_times": {"this_property": ["HSE06 single point with band energies (34 atoms, 8 k-points, bands at 3 k-points, spin-polarised): 1.8 min on 32 vCPUs (Intel Xeon).", "r²SCAN single point with independent-particle optics, 2 runs (34 atoms, 144 k-points, spin-polarised): 13 min (1 k-point for the optics, 105 empty bands) and 2.7 h (175 empty bands, k·p interpolation between the k-points) on 16 vCPUs (Intel Xeon).", "Together these used 48 vCPU-hours."]}}